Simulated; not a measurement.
{"formula": "Sr14Sn3As12", "space_group": "R3", "property": "dielectric response", "method": {"name": "r²SCAN perturbation theory for the field, and r²SCAN+rVV10 finite displacements for the vibrations, at 0 K", "program": "dft", "known_error": "In our tests against measurements, in r²SCAN, electronic permittivities of main-group and closed-shell compounds were typically 4% too high (65 crystals), and static ones under 20 were 4% off (85, mostly measured at room temperature)."}, "notes": ["In our tests on crystals that have gaps under 1.5 eV and no Pb or Bi, the electronic permittivity was up to 40% off.", "The indices and the reflectance, at normal incidence, hold well below the gap and above the vibrations, and the polarisability is by Clausius and Mossotti's relation. A single permittivity is a mean over directions, and the single index and the reflectance follow from the mean electronic permittivity. The principal indices are listed lowest first, and the birefringence is their spread.", "Tensors have x along a and y in the plane of a and b, and a Born tensor is that of the atom at its site's listed position, with a row for each direction of the field. An element's sites are numbered in the structure's order.", "The listed frequencies are harmonic, at Γ and transverse, with each degenerate set given once. Stability away from Γ wasn't calculated.", "The static permittivity is for a cell that keeps its shape, so it leaves out any part from a piezoelectric strain.", "The values leave out spin–orbit coupling.", "The remaining notes are on the crystal's structure and ground state.", "The gap in r²SCAN+rVV10 is typically 20 to 30% too narrow, by our tests."], "caution": "Some of these results are doubtful; see the notes after them.", "values": {"static_permittivity": 19.9, "electronic_permittivity": 9.46, "ionic_permittivity": 10.4, "refractive_index": 3.08, "principal_refractive_indices": [3.05, 3.088, 3.088], "birefringence": 0.038, "reflectance_below_the_gap": 0.259, "electronic_polarisability_Å3_per_formula_unit": 150, "static_permittivity_tensor": [[19.5, 0, 0], [0, 19.5, 0], [0, 0, 20.6]], "electronic_permittivity_tensor": [[9.54, 0, 0], [0, 9.54, 0], [0, 0, 9.3]], "born_charges_e": [{"site": "Sr1", "mean": 2.09, "tensor": [[1.89, -0.03, 0], [0.03, 1.89, 0], [0, 0, 2.5]]}, {"site": "Sr2", "mean": 2.15, "tensor": [[1.86, -0.03, 0], [0.03, 1.86, 0], [0, 0, 2.73]]}, {"site": "Sr3", "mean": 2.42, "tensor": [[2.77, -0.44, 0.29], [0.15, 2.46, -0.14], [0.1, -0.12, 2.02]]}, {"site": "Sr4", "mean": 2.33, "tensor": [[2.49, 0.33, -0.19], [-0.2, 2.38, 0.03], [0.04, -0.06, 2.12]]}, {"site": "Sr5", "mean": 2.43, "tensor": [[2.73, 0.53, 0.2], [0.31, 2.29, 0.29], [-0.02, 0.2, 2.28]]}, {"site": "Sr6", "mean": 2.5, "tensor": [[2.62, 0.26, 0.36], [0.29, 2.38, 0.2], [0.14, -0.04, 2.5]]}, {"site": "Sn1", "mean": 1.41, "tensor": [[1.75, 0.13, 0], [-0.13, 1.75, 0], [0, 0, 0.73]]}, {"site": "Sn2", "mean": 2.47, "tensor": [[2.15, 0.12, 0], [-0.12, 2.15, 0], [0, 0, 3.11]]}, {"site": "Sn3", "mean": 1.38, "tensor": [[1.81, 0.02, 0], [-0.02, 1.81, 0], [0, 0, 0.51]]}, {"site": "As1", "mean": -3.45, "tensor": [[-3.66, -0.02, -0.05], [-0.03, -3.36, 0.33], [-0.1, 0.04, -3.33]]}, {"site": "As2", "mean": -3.03, "tensor": [[-2.79, -0.4, -0.02], [-0.36, -3.38, -0.35], [-0.1, -0.11, -2.91]]}, {"site": "As3", "mean": -3.08, "tensor": [[-3.72, -0.08, 0.24], [0.01, -2.51, 0.05], [0.37, -0.04, -3.02]]}, {"site": "As4", "mean": -3.29, "tensor": [[-3.09, -0.57, 0.27], [-0.44, -3.93, 0.45], [0.21, 0.27, -2.84]]}], "infrared_active_frequencies_cm-1": [50, 52, 53, 58, 66, 67, 69, 72, 73, 73, 76, 78, 83, 84, 87, 91, 93, 96, 99, 102, 105, 108, 111, 113, 113, 115, 116, 120, 120, 125, 125, 129, 130, 133, 136, 136, 140, 143, 145, 146, 149, 152, 153, 156, 156, 159, 161, 162, 167, 169, 169, 173, 185, 202, 214, 214], "permittivity_that_each_adds": [0.14, 0.22, 0.18, 0.05, 0.19, 0.11, 0.12, 0.01, 0.06, 0.0, 0.19, 0.37, 0.08, 0.6, 0.29, 0.4, 0.01, 0.75, 0.0, 0.22, 0.14, 0.09, 0.48, 0.22, 0.01, 0.08, 0.01, 0.15, 0.15, 0.59, 0.05, 0.07, 0.01, 0.49, 0.42, 0.0, 0.08, 0.73, 0.01, 0.71, 0.1, 0.31, 0.09, 0.35, 0.0, 0.01, 0.02, 0.61, 0.0, 0.13, 0.06, 0.0, 0.01, 0.14, 0.0, 0.13], "other_optical_frequencies_cm-1": [], "highest_polar_longitudinal_frequency_cm-1": 220}, "structure": {"cell": {"a": 13.058, "c": 17.267}, "sites": [["Sr", "3a", 0, 0, 0], ["Sr", "3a", 0, 0, 0.2139], ["Sr", "9b", 0.0423, 0.4435, 0.8244], ["Sr", "9b", 0.046, 0.5951, 0.5825], ["Sr", "9b", 0.0476, 0.5972, 0.0881], ["Sr", "9b", 0.0721, 0.4771, 0.3423], ["Sn", "3a", 0, 0, 0.4011], ["Sn", "3a", 0, 0, 0.5653], ["Sn", "3a", 0, 0, 0.792], ["As", "9b", 0.1605, 0.7094, 0.768], ["As", "9b", 0.1671, 0.4629, 0.0086], ["As", "9b", 0.1694, 0.7205, 0.2627], ["As", "9b", 0.1705, 0.4564, 0.5278]], "relaxed_in": "r²SCAN+rVV10", "starting_structure": "a calculated one from the Materials Project"}, "ground_state": {"method": "r²SCAN+rVV10", "program": "dft", "energy_above_hull_meV_per_atom": 0, "magnetic_order": "none"}, "notes_on_the_results": {"notes": ["The least direct gap is only 1.24 eV in r²SCAN+rVV10, whose gaps are usually too narrow, so the electronic permittivity and the figures that grow with it may be too large. In our tests r²SCAN's ε∞ was 7% above measurement in GaAs, but 29% in Cu₂O, whose band edge has d states.", "Of the 10.4 that the ions add to the mean permittivity, 0.75 comes from the vibration at 96 cm⁻¹ (kinetic energy 49% Sr and 43% As). The lowest vibration that adds 0.1 or more is at 50 cm⁻¹ (62% Sr, 22% As and 16% Sn), and adds 0.14. The polar vibrations' mean frequency, weighted by what each adds and taken over inverse squares, is 99 cm⁻¹.", "The lowest optical vibration's kinetic energy is 62% Sr, 22% As and 16% Sn, and the highest one's 57% As and 39% Sn."]}, "run_times": {"this_property": ["r²SCAN+rVV10 finite-difference Γ-point phonons with their ground state (29 atoms, 32 k-points): 21 min on 16 vCPUs (AMD EPYC).", "r²SCAN DFPT permittivity and Born charges with their ground state (29 atoms, 32 k-points, further k-points of its own for the field's response): 2.6 min on 16 vCPUs (AMD EPYC).", "Together these used 6.3 vCPU-hours."]}}